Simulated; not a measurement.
{"formula": "Na2AgBr2Cl", "space_group": "I4/mmm", "property": "relaxed structure and formation energy", "method": {"name": "r²SCAN+rVV10", "program": "dft"}, "notes": ["The hull is built from a list of measured and predicted phases of these elements, in the same method. Most of those were relaxed by a learned potential and then loosely by DFT, which in a few left the potential's cell as it was.", "In our tests the cohesive energies of 22 transition metals missed by 0.4 eV per atom on average, and a compound carries its elements' errors in proportion.", "The formation energy is relative to bcc Na, fcc Ag, solid Br₂ and Cl₂ molecules.", "Our list of phases has no other structure of this formula, so none was compared.", "r²SCAN+rVV10 puts Cu's and Ag's filled d levels too high, so such a compound's gap is typically 1 to 2 eV too narrow, and can close."], "values": {"formation_energy_eV_per_atom": -1.424, "energy_above_hull_meV_per_atom": 37, "cohesive_energy_eV_per_atom": 3.04, "band_gap_eV": 2.71, "gap_is_direct": false, "least_direct_gap_eV": 3.93, "density_g_per_cm3": 4.07, "volume_Å3_per_atom": 23.73, "magnetic_order": "none", "dimensions_of_bonding": 3, "is_polar": false, "nearest_neighbours_Å": {"Na–Cl": 2.71, "Ag–Br": 2.79}, "neighbours": {"Na": "1 Cl at 2.71 Å and 5 Br (4 at 2.90 and 1 at 3.00 Å) [NaClBr₅ octahedron]", "Ag": "2 Br at 2.79 Å and 4 Cl at 2.89 Å [AgBr₂Cl₄ octahedron]", "Br": "1 Ag at 2.79 Å and 5 Na (4 at 2.90 and 1 at 3.00 Å)", "Cl": "2 Na at 2.71 Å and 4 Ag at 2.89 Å"}, "shortest_distances_of_other_pairs_Å": {"Na–Ag": 3.96}, "lowest_mixture_of_other_formulas": [{"formula": "AgBr", "space_group": "Fm-3m", "share_of_atoms": 0.333, "formation_energy_eV_per_atom": -0.436, "structure_is_from": "the Materials Project"}, {"formula": "NaBr", "space_group": "Fm-3m", "share_of_atoms": 0.333, "formation_energy_eV_per_atom": -1.8, "structure_is_from": "the Materials Project"}, {"formula": "NaCl", "space_group": "Fm-3m", "share_of_atoms": 0.333, "formation_energy_eV_per_atom": -2.147, "structure_is_from": "the Materials Project"}], "energy_above_that_mixture_meV_per_atom": 37}, "structure": {"cell": {"a": 4.093, "c": 16.995}, "sites": [["Na", "4e", 0, 0, 0.3407], ["Ag", "2a", 0, 0, 0], ["Br", "4e", 0, 0, 0.164], ["Cl", "2b", 0, 0, 0.5]], "relaxed_in": "r²SCAN+rVV10", "before_relaxation": {"source": "a calculated one from the Alexandria database", "space_group": "Cmc2_1", "cell": {"a": 14.643, "b": 8.319, "c": 6.002}, "sites": [["Na", "8b", 0.1574, 0.1799, 0], ["Ag", "4a", 0, 0.3377, 0.4924], ["Br", "8b", 0.1608, 0.1725, 0.5006], ["Cl", "4a", 0, 0.3491, 0.001]]}}, "notes_on_the_results": {"notes": ["DFT reaches this structure both by itself and after a learned potential has taken the relaxation's first steps. No distortion of lower symmetry was looked for, except any that an order of spins or orbitals brings, so the crystal may be unstable against one.", "The crystal's relaxation began in space group Cmc2_1 with 12 atoms in the primitive cell, and ended within 0.03 Å of the higher symmetry of space group I4/mmm.", "Through its 5 Br and 1 Cl, Na shares edges with 8 Na and 4 Ag, and corners with 5 Na (Na–Cl/Br–Na 177 to 180°) and 1 Ag. Through its 2 Br and 4 Cl, Ag shares edges with 8 Na and 4 Ag, and corners with 2 Na and 4 Ag (Ag–Cl–Ag 180°).", "No moments survive from a start with parallel spins.", "The band gap is indirect, from a point near k = (0.23, 0.23, 1) to Γ. The least direct gap lies at a point near k = (0.06, 0.05, 0.14). Here k is in the reciprocal axes of the conventional cell."], "on_the_method": {"known_error": "On compounds with a large volume per atom in our tests, it missed measured formation enthalpies by 0.06 eV per atom and volumes by 1.7% on average. Its competing phases and elements may have used any of our builds. Put on one zero, their energies agreed within 0.13 meV per atom in nine of ten, but about one magnetic run in fifty ended in another state."}}, "run_times": {"relaxation_and_ground_state": ["The learned potential PET-MAD, first guess at the structure, which DFT may not use (12 atoms): 13 s on 4 vCPUs (Intel Xeon).", "r²SCAN+rVV10 single point, 4 runs: from 7 s (6 atoms, 64 k-points, spin-polarised) to 39 s (12 atoms, 36 k-points, spin-polarised) on 4 vCPUs (Intel Xeon), summing to 87 s.", "r²SCAN+rVV10 relaxation, 3 runs (12 atoms): from 10 s (160 k-points, 2 steps) to 27 s (36 k-points, 14 steps) on 16 vCPUs, summing to 50 s.", "r²SCAN+rVV10 relaxation, 4 runs: from 10 s (6 atoms, 64 k-points, 2 steps) to 22 s (12 atoms, 24 k-points, 4 steps) on 4 vCPUs (Intel Xeon), summing to 70 s.", "r²SCAN+rVV10 single point with band energies, 4 runs (6 atoms, 64 k-points): from 8 s (bands at 11 k-points) to 12 s (bands at 55 k-points) on 4 vCPUs (Intel Xeon), summing to 36 s.", "Together these used 27 vCPU-minutes."]}}